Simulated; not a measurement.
{"formula": "Yb2GeSe4", "space_group": "P2_1/m", "property": "surface energy and work function", "of": {"face": "(2 0 -1)", "termination": "Yb, with 4 Se at 0.48 Å beneath it as cut"}, "method": {"name": "r²SCAN+rVV10 on a slab", "program": "dft", "known_error": "In our r²SCAN tests on four faces of Fe and Ni, work functions were 0.25 to 1.0 eV too low, and Fe's mean surface energy matched measurement; other magnets' are untested."}, "notes": ["The slab was started in the crystal's magnetic order, and no other was tried at the face.", "Its f electrons can settle in other orbitals than the crystal's, which isn't checked directly. In our tests that moved a metal's surface energy by about 0.1 J/m², and made an oxide's far too high.", "The surface stress is rough: in our test on one face of a metal, it went from 0.8 to 1.9 N/m with the mesh and the thickness.", "The cut breaks 9.6 Yb–Se (2.90 to 3.03 Å), 1.9 Ge–Se (2.37 Å) and 1.9 Yb–Ge (3.27 Å) bonds per nm², besides 3.8 Yb–Se (3.69 Å) contacts, for the two new faces together.", "The slab is bare and stoichiometric. A learned potential (PET-OMat) chose its cut and starting positions, from which r²SCAN+rVV10 relaxed it, with its middle held. A reconstruction may have been missed, and no other thickness was tried.", "The values leave out spin–orbit coupling.", "The remaining notes are on the crystal's structure and ground state.", "A real form can lie above another if it is made at high pressure or temperature. DFT can also misrank two forms, as r²SCAN puts rutile above anatase, and hcp Co above bcc.", "r²SCAN binds trivalent Yb too weakly, by about 0.6 eV for each Yb atom beyond its usual error, and divalent YbCl₂ by 0.4, in our tests against measurement."], "caution": "Some of these results are doubtful; see the notes after them.", "structure": {"cell": {"a": 6.727, "b": 6.869, "c": 7.846, "beta": 106.76}, "sites": [["Yb", "2e", 0.2403, 0.25, 0.0635], ["Yb", "2e", 0.2203, 0.25, 0.5512], ["Ge", "2e", 0.7483, 0.25, 0.1854], ["Se", "2e", 0.5725, 0.25, 0.4076], ["Se", "2e", 0.5642, 0.25, 0.8768], ["Se", "4f", -0.0028, 0.5062, 0.246]], "relaxed_in": "r²SCAN+rVV10", "starting_structure": "a calculated one from the Materials Project", "slab": {"atoms": 56, "thickness_A": 13.3, "surface_cell": {"a": 6.87, "b": 15.19, "gamma": 90.0}}}, "values": {"surface_energy_J_per_m2": null, "work_function_eV": 4.31, "tensile_surface_stress_averaged_over_directions_N_per_m": -0.1, "outer_atoms_move_out_from_slab_middle_A": {"Yb": -0.93}}, "ground_state": {"method": "r²SCAN+rVV10", "program": "dft", "energy_above_hull_meV_per_atom": 135, "magnetic_order": "ferromagnetic", "kind_of_order_is_decided_in_this_method": false}, "notes_on_the_results": {"notes": ["Relaxed in a learned potential, the crystal would itself distort in this face's cell. That may have lowered the surface energy by up to 0.81 J/m², so it isn't given as a value. The slab's free planes may have distorted too, so its other values are less sure.", "Another cut of this face, which the learned potential puts about as low or lower, wasn't calculated to the end or failed a check.", "The remaining notes are on the crystal's structure and ground state.", "Another structure of this formula, one built by analogy with a form of Sr₂GeSe₄, in space group Ama2, lies 45 meV per atom below the crystal.", "The magnetic order is undecided, since no order with opposed spins was tried. DFT often gives a metal weak moments that the real one lacks, so this one's may not be real.", "r²SCAN puts ytterbium's filled 4f states too high, which often closes a gap, and then makes its magnetic order unreliable. In that functional the crystal's electrons nearly fill whole bands, so the real one may well be a semiconductor.", "Its moment on Yb probably comes from its 4f states lying too high, since divalent Yb has none."]}, "run_times": {"this_property": ["The learned potential PET-OMat, first guess at the structure, which DFT may not use (14 atoms): 12 s on 4 vCPUs (AMD EPYC).", "The learned potential PET-OMat, screening and relaxations of candidate slabs, 3 runs (at most 96 atoms): from 1.7 min (1 face) to 9.9 min (15 faces) on 16 vCPUs, summing to 14 min.", "r²SCAN+rVV10 relaxation in a fixed cell, with its SCF unconverged, 2 runs (56 atoms, 18 k-points, spin-polarised, cell with vacuum): 32 to 49 min each on 32 vCPUs (AMD EPYC).", "r²SCAN+rVV10 relaxation in a fixed cell, with its SCF unconverged, 2 runs (42 atoms, 18 k-points, spin-polarised, cell with vacuum): 17 to 60 min each on 16 vCPUs.", "r²SCAN+rVV10 relaxation in a fixed cell, out of memory, 2 runs (18 k-points, spin-polarised, cell with vacuum): 3 s (42 atoms) and 4 s (56 atoms) on 32 vCPUs (Intel Xeon).", "r²SCAN+rVV10 relaxation in a fixed cell, 3 runs (spin-polarised, cell with vacuum): from 2.5 min (28 atoms, 30 k-points, 6 steps) to 9.9 min (56 atoms, 18 k-points, 10 steps) on 16 vCPUs, summing to 17 min.", "r²SCAN+rVV10 single point, 6 runs (spin-polarised): from 76 s (28 atoms, 56 k-points, cell with vacuum) to 11 min (14 atoms, 720 k-points) on 16 vCPUs, summing to 25 min.", "Together these used 79 vCPU-hours.", "These runs were for 5 cuts of its faces together."]}}